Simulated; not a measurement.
{"formula": "MgNi2Zn3", "space_group": "P6/mmm", "property": "optical response and colour of a metal", "method": {"name": "r²SCAN", "program": "dft", "known_error": "In our tests on 21 metals, its reflectance near 633 nm missed the measured one by 4 percentage points in the median, but by 19 to 28 in copper, TiN and AuAl₂, and in an earlier test by 38 in VN."}, "notes": ["The spectrum is that of independent particles, without local fields or spin–orbit coupling. The free electrons' damping isn't calculated, but taken as 0.1 eV. The transitions between bands are smeared by 0.1 eV, and their lifetimes, which would smooth peaks and dips, are left out.", "A reflectance is a flat surface's at normal incidence, and the colour is that of its mirror reflection in daylight. They and ε are means over polarisations. The film is free-standing and has that mean ε, and the sunlight is AM1.5G. The sphere is far smaller than the wavelength, and a value for a range is a mean over photon energy. The dip is the lowest clear local minimum from 390 to 750 nm, and its place is only rough.", "The lowest plasmon is taken as the first energy at which ε₁ rises through zero with an ε₂ under 2, or under 5 if that zero is sharp. The strongest peak of energy loss can lie far higher. Over 8 eV ε₁ often grazes zero, so the plasmon can be many eV wide, and another zero could have counted. Its energy hasn't been tested against measurement."], "structure": {"cell": {"a": 8.613, "c": 3.995}, "sites": [["Mg", "1a", 0, 0, 0], ["Mg", "2d", "1/3", "2/3", 0.5], ["Ni", "6l", 0.1809, 0.3618, 0], ["Zn", "3f", 0.5, 0, 0], ["Zn", "6k", 0.2962, 0, 0.5]], "relaxed_in": "r²SCAN", "starting_structure": "a guess, made by putting other elements into another crystal's structure, and relaxing or resizing it with learned potentials"}, "values": {"unscreened_plasma_energy_of_free_electrons_eV": 4.85, "least_unscreened_plasma_energy_over_polarisations_eV": 3.93, "polarisation_of_plasmon_and_onset": "along c", "lowest_plasmon_eV": 13.04, "interband_onset_eV": null, "reflectance_percent": {"450 nm": 50, "550 nm": 52, "633 nm": 50, "650 nm": 51}, "permittivity_at_633_nm": {"ε1": -0.83, "ε2": 13}, "dip_in_reflectance": {"wavelength_nm": 610, "reflectance_percent": 49}, "interband_ε2": {"0.5 eV": 64, "0.75 eV": 41, "1 eV": 26, "1.25 eV": 19, "1.5 eV": 15, "2 eV": 13, "3 eV": 13, "5 eV": 5.3}, "plasmonic_quality_−ε1/ε2_at_633_nm": 0.06, "colour_CIELAB": {"L*": 77, "a*": -1, "b*": 0, "C*": 1}, "sunlight_absorbed_by_an_opaque_piece_percent": 37, "daylight_through_a_10_nm_film_percent": 29, "width_of_hyperbolic_range_eV": 0.0, "absorption_of_a_small_sphere_in_water_um2_per_um3": {"400 to 700 nm": 18, "700 to 1350 nm": 6.1}, "mean_interband_ε2_from_800_to_2500_nm": 30}, "ground_state": {"method": "r²SCAN", "program": "dft", "energy_above_hull_meV_per_atom": 44, "magnetic_order": "none"}, "notes_on_the_results": {"notes": ["The free electrons' plasma energy is 4.85 eV (3.9 across c and 6.3 along c). The plasmon is given for light polarised along c, where the crystal conducts best. That polarisation's ε₁ first rises through zero at 2.72 eV, but with an ε₂ of 13 that is too damped to count as a plasmon. The lowest zero that is sharp, or has little loss, is the plasmon at 13.04 eV.", "Up to 8 eV, the mean ε₂ of the transitions between bands has a local peak of 16 at 2.3 eV. For light polarised along c, the ε₂ of the transitions between bands is already over 1 at 0.3 eV, the lowest energy that is looked at, so no onset is given. A clear window, in which it stays under 1 just above the plasmon, is looked for only where the plasmon lies under 5 eV.", "At 633 nm, by axis, ε is 1.2 + 15i across c and −4.9 + 10i along c. Depending on the polarisation, it reflects 47% across c and 55% along c, a contrast of 8 points.", "The absorption of a small sphere of it in water has no strong, clear peak between 0.5 and 5 eV, but rises to 101 μm² per μm³ by 5 eV. The sphere's plasmon needs ε₁ near −3.5 and a small ε₂.", "From 1.88 eV to 2.29 eV, ε₁ is negative for one polarisation and positive for another. But to count as hyperbolic it has to be larger in size than ε₂ in both, and no such range is 0.05 eV wide. Within that stretch it comes nearest at 2.08 eV, where ε is 2.4 + 16i across c and −3.4 + 12i along c."]}, "run_times": {"this_property": ["r²SCAN single point with independent-particle optics (18 atoms, 275 k-points, 235 bands, k·p interpolation between the k-points): 3.7 min on 4 vCPUs (Intel Xeon)."]}}